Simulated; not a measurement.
{"formula": "CaAgGe2O6", "space_group": "C2/c", "property": "lattice thermal conductivity", "of": {"temperature_K": 300}, "method": {"name": "harmonic phonons by finite displacements in r²SCAN", "program": "Our DFT code for the forces and phonopy 4.13 for the interpolation, with our own scripts for the force constants and sums", "known_error": "In our tests of r²SCAN, 11 of 136 crystals with a measured structure had an imaginary mode, and in 7 crystals whose lowest mode was at 20i to 73i cm⁻¹, VASP's lay within 9 cm⁻¹ of it."}, "notes": ["Its magnetic state has less symmetry than its space group, as has any distortion that comes with it, which can split modes, and where it makes two kinds of one named point, the softer is listed.", "Wavevectors q are in the reciprocal axes of the conventional cell.", "The remaining notes are on the crystal's structure and ground state.", "r²SCAN can choose the wrong magnetic order, or give one to a crystal that really has none."], "caution": "Some of these results are doubtful; see the notes after them.", "structure": {"cell": {"a": 10.498, "b": 9.696, "c": 5.679, "beta": 108.54}, "sites": [["Ag", "4e", 0, 0.2271, 0.25], ["Ca", "4e", 0, 0.6016, 0.25], ["Ge", "8f", 0.2013, 0.0835, 0.7215], ["O", "8f", 0.1249, 0.4154, 0.1628], ["O", "8f", 0.1257, 0.2413, 0.6181], ["O", "8f", 0.1372, 0.0279, 0.9611]], "relaxed_in": "r²SCAN", "starting_structure": "a calculated one from the Alexandria database"}, "values": {"conductivity_W_per_m_K": null}, "ground_state": {"method": "r²SCAN", "program": "our DFT code", "energy_above_hull_meV_per_atom": 67, "magnetic_order": "antiferromagnetic", "kind_of_order_is_decided_in_this_method": false}, "notes_on_the_results": {"notes": ["No conductivity was calculated, since the Boltzmann equation needs every phonon to be real.", "There are imaginary modes at 1 of the 8 wavevectors that were calculated. The lowest calculated mode is 46i cm⁻¹ at the zone-boundary point q = (1, 0, 0). It has 64% of its kinetic energy on O, 20% on Ag and 12% on Ge. O moves furthest. So the crystal would distort at 0 K, unless zero-point motion prevents it. Heat can make such a structure stable, which harmonic phonons can't show.", "The remaining notes are on the crystal's structure and ground state.", "The magnetic order is undecided, since the lowest states are too close to rank with confidence.", "The gap depends on the order: in r²SCAN and on the same k-points, another state, with a net moment of 1.0 μB per formula unit, has a gap that is 0.15 eV narrower.", "Without a U, the gap in r²SCAN of a compound with moments on an open d shell can be several times too narrow."]}, "run_times": {"this_property": ["Our DFT code, r²SCAN single point, 271 runs (spin-polarised): from 1.7 min (40 atoms, 128 k-points) to 12 min (80 atoms, 64 k-points) on 16 vCPUs, summing to 21 h.", "Our DFT code, PBEsol+U single point, 4 runs (40 atoms, spin-polarised): from 17 s (20 k-points) to 50 s (96 k-points) on 16 vCPUs (AMD EPYC), summing to 1.9 min.", "Our DFT code, PBEsol+U search for the lowest filling of the orbitals (40 atoms, 6 k-points, spin-polarised, light settings): 17 s on 4 vCPUs (Intel Xeon).", "Our DFT code, PBEsol+U relaxation (40 atoms, 40 k-points, spin-polarised, 8 steps): 60 s on 16 vCPUs (AMD EPYC).", "Our DFT code, PBEsol+U single point with band energies, 2 runs (40 atoms, 84 k-points, spin-polarised): 51 s (bands at 29 k-points) and 2.4 min (bands at 156 k-points) on 16 vCPUs (AMD EPYC).", "Our DFT code, PBEsol+U DFPT permittivity and Born charges with their ground state (40 atoms, 84 k-points, further k-points of its own for the field's response, spin-polarised): 5.7 min on 16 vCPUs (AMD EPYC).", "phonopy, phonon spectrum and thermal properties from given force constants (20 atoms): 10 s on 4 vCPUs (AMD EPYC).", "phonopy, phonon density of states from given force constants (20 atoms): 4 s on 4 vCPUs (AMD EPYC).", "Together these used 336 vCPU-hours."]}}